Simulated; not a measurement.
{"reaction": "Hf(NEtMe)4 + HF → HfF(NEtMe)3 + HNEtMe", "what": "Exchange of NEtMe in tetrakis(ethylmethylamido)hafnium (TEMAH) with HF, in the gas", "ligands": {"NEtMe": "ethylmethylamido"}, "about": "Each species is calculated as one uncharged molecule in vacuum, in its lowest form found, whatever its form in a real solid, liquid or vapour. Molecules are chosen to fill series, and some have never been made.", "series": ["Exchange of NEtMe in M(NEtMe)4 with HF, in the gas", "Exchange of X in HfX4 with HF, in the gas", "Exchange of NEtMe in Hf(NEtMe)4 with a co-reactant, in the gas"], "method": {"program": "The DFT code, in Gaussian basis sets, with all electrons and scalar relativity (X2C).", "structures": "Shapes, conformers and spins were searched with the learned potential OrbMol-v2. The lowest few of each spin were then relaxed in PBE0-D3(BJ), which also gave the harmonic vibrations. That used x2c-TZVPPall on C and H, and the energies' basis on other atoms.", "energies": "Single points on those structures, each with a search for lower electronic states, in x2c-TZVPPall (quadruple zeta from K on) with added diffuse functions, and with no counterpoise correction. Open shells are unrestricted, and so is a singlet where that lowers it. Each species has the spin that is lowest in ωB97M-V, which is the main method. ωB97M(2) is a double hybrid.", "thermal_terms": "An ideal gas at 1 bar, of rigid rotors with PBE0-D3(BJ)'s unscaled harmonic vibrations. The entropy of modes under about 100 cm⁻¹ is damped by Grimme's formula. Only one conformer counts, so entropies and free energies of floppy molecules are rough. All the methods share these terms, and the spin–orbit shift.", "charges_and_bond_orders": "Intrinsic charges and spin populations come from the DFT code's own form of intrinsic atomic orbitals, and bond orders are Wiberg–Mayer indices in similar orbitals.", "spin_orbit_coupling": "Its shift is that of self-consistent two-component PBE0, in a triple-zeta basis with spin–orbit core potentials on heavy atoms. A light degenerate radical has its first-order lowering instead, and a free F, Cl or Br atom has its hydride's shift plus that lowering (an atom's from the DFT code's built-in PBE atom)."}, "check_against_measurements": "This reaction counts as unchecked, as the check had too few cases like it. On 30 measured exchange enthalpies (nearly all the mean, per ligand, of replacing all of a centre's halides, methyls or hydrides with HF or water), ωB97M-V is off by a mean of 5 kJ/mol (11%), and passes the marks that were set beforehand.", "check_of_the_search": "Of 139 random reactions that were searched again, with 2.5 times the effort and other random starts, 0 of 263 species and 2 of 32 saddles came out over 4 kJ/mol lower. The largest fall in a barrier was 41 kJ/mol (13%). The reaction enthalpies moved by a mean of 0.1 kJ/mol (0.04%). That leaves out 1 whose repeat hadn't ended.", "products_less_reactants": {"enthalpy_at_298_K_kJ_per_mol": {"ωB97M-V": -126.0, "PBE0-D3(BJ)": -121.1, "r²SCAN-D4": -133.0, "ωB97M(2)": -122.0}, "agreement": "The 4 values agree on its sign. They span 12 kJ/mol, or 9% of ωB97M-V's.", "its_parts_kJ_per_mol": {"ωB97M-V electronic energy": -132.3, "spin–orbit shift": 0.4, "PBE0-D3(BJ) zero-point energy": 11.3, "heating to 298 K": -5.4}, "PBE0-D3(BJ)_entropy_at_298_K_J_per_mol_K": 31, "ωB97M-V_Gibbs_energy_at_1_bar_kJ_per_mol": {"298 K": -135, "500 K": -143, "700 K": -151}, "D3(BJ)_dispersion's_part_of_PBE0's_value_kJ_per_mol": 21.2}, "barrier": {"path": "One step, in the reactant's spin, in which one molecule of the co-reactant binds to the centre, and passes a hydrogen to the leaving ligand's donor atom. No other mechanism was searched, and one may be faster. Any complex of the two reactants isn't calculated here. Where a Lewis acid meets a base such as NH3 or H2O, the barrier from their complex can be higher by 100 kJ/mol or more.", "search": "It's the lowest found in 128 tries with the learned potential OrbMol-v2, refined in PBE0-D3(BJ). Only the potential's own saddle, which lies close by, was followed downhill to both sides. ", "check_against_measurements": "This kind of step is unchecked, as the check had no such case. A check on 9 measured activation energies (of β-hydride elimination from alkyls of B, Al and Ga, and of the decay of SiH4, Si2H6 and GeH4) missed its marks, as only 5 gave a saddle in PBE0. With ωB97M-V added for such saddles, 9 of the same cases give one, and ωB97M-V is off by a mean of 10 kJ/mol (6.3%), and most on Si2H6, whose saddle lies under its products. Its changes between like molecules are 83% off, and too few are clear for a verdict.", "notes": ["The saddle lies below the separate reactants, which first bind to each other."], "from_the_separate_reactants_to_the_saddle_without_tunnelling": {"enthalpy_at_298_K_kJ_per_mol": {"ωB97M-V": -47.5, "PBE0-D3(BJ)": -52.0, "r²SCAN-D4": -58.2, "ωB97M(2)": -46.6}, "agreement": "The 4 values agree on its sign. They span 12 kJ/mol, or 24% of ωB97M-V's.", "its_parts_kJ_per_mol": {"ωB97M-V electronic energy": -49.8, "spin–orbit shift": 0.1, "PBE0-D3(BJ) zero-point energy": 8.5, "heating to 298 K": -6.2}, "PBE0-D3(BJ)_entropy_at_298_K_J_per_mol_K": -156, "ωB97M-V_Gibbs_energy_at_1_bar_kJ_per_mol": {"298 K": -1, "500 K": 31, "700 K": 63}, "D3(BJ)_dispersion's_part_of_PBE0's_value_kJ_per_mol": -8.4}, "saddle_in_PBE0-D3(BJ)": {"imaginary_wavenumber_cm⁻¹": 75, "breaking": [{"bond": "F–H", "length_Å": 1.03, "order": 0.5}, {"bond": "Hf–N", "length_Å": 2.145, "order": 0.65}], "forming": [{"bond": "N–H", "length_Å": 1.45, "order": 0.3}, {"bond": "Hf–F", "length_Å": 3.021, "order": 0.06}], "moving_hydrogen's_intrinsic_charge_e": 0.39, "centre's_intrinsic_charge_e": 1.38, "atoms_Å": "Hf 0.000 0.000 0.000; C 2.201 0.627 -2.643; C 0.826 1.216 -2.871; N -0.075 0.965 -1.775; C -1.408 1.450 -2.049; H 2.651 1.019 -1.727; H 2.144 -0.459 -2.560; H 2.862 0.867 -3.476; H 0.403 0.794 -3.795; H 0.908 2.301 -3.043; H -2.086 1.254 -1.207; H -1.425 2.538 -2.212; H -1.847 0.973 -2.936; C -2.393 3.162 1.357; C -0.933 2.763 1.197; N -0.675 1.347 1.347; C -0.879 0.854 2.690; H -2.775 2.918 2.349; H -3.018 2.652 0.621; H -2.512 4.238 1.214; H -0.582 3.071 0.209; H -0.328 3.323 1.927; H -0.274 1.410 3.421; H -0.581 -0.198 2.765; H -1.926 0.906 3.014; C -3.655 -0.931 0.572; C -2.697 -1.613 -0.392; N -1.317 -1.691 0.076; C -1.155 -2.639 1.168; H -3.323 0.086 0.794; H -3.729 -1.472 1.516; H -4.658 -0.879 0.143; H -3.060 -2.626 -0.613; H -2.702 -1.080 -1.348; H -0.097 -2.743 1.420; H -1.526 -3.632 0.883; H -1.684 -2.338 2.079; C 2.682 -0.750 3.034; C 2.527 0.103 1.783; N 1.825 -0.548 0.693; C 2.587 -1.627 0.098; H 3.191 -0.187 3.819; H 3.268 -1.650 2.843; H 1.706 -1.058 3.414; H 3.525 0.416 1.437; H 1.993 1.020 2.044; H 2.796 -2.432 0.814; H 3.552 -1.267 -0.284; H 2.042 -2.075 -0.735; F 0.091 -2.411 -1.818; H -0.560 -2.217 -1.043"}}, "rates": {"method": "Transition-state theory for this one path, with no tunnelling or recrossing, for a free precursor molecule in 100 Pa of the co-reactant. It's capped where the step or its reverse would outrun the collisions of hard spheres 5 Å across. Where the two bind by over about 90 kJ/mol, most of the precursor can be held as their complex, and reacts more slowly than this. It's the forward rate alone, in the high-pressure limit, so a small molecule at a reactor's pressure can be far slower, and a surface far faster. The rates aren't checked against measurements, and an error of 10 kJ/mol changes one 8-fold at 300 °C. The methods share their entropies, whose error can be tenfold too, and isn't in the spread.", "200 °C": {"log10_of_the_rate_per_s": {"ωB97M-V": 6.9, "PBE0-D3(BJ)": 6.9, "r²SCAN-D4": 6.9, "ωB97M(2)": 6.9}, "spread_across_methods_in_powers_of_ten": 0.0, "at the cap that the reactants' meeting sets": ["ωB97M-V", "PBE0-D3(BJ)", "r²SCAN-D4"]}, "300 °C": {"log10_of_the_rate_per_s": {"ωB97M-V": 6.2, "PBE0-D3(BJ)": 6.6, "r²SCAN-D4": 6.9, "ωB97M(2)": 6.1}, "spread_across_methods_in_powers_of_ten": 0.8, "at the cap that the reactants' meeting sets": ["r²SCAN-D4"], "in_ωB97M-V": {"set_by": "the saddle", "ΔH_kJ_per_mol": -50, "log10_of_the_prefactor_of_exp(−ΔH/RT)_per_s": 1.6}}, "400 °C": {"log10_of_the_rate_per_s": {"ωB97M-V": 5.6, "PBE0-D3(BJ)": 5.9, "r²SCAN-D4": 6.4, "ωB97M(2)": 5.5}, "spread_across_methods_in_powers_of_ten": 0.9, "in_ωB97M-V": {"set_by": "the saddle", "ΔH_kJ_per_mol": -50, "log10_of_the_prefactor_of_exp(−ΔH/RT)_per_s": 1.7}}}, "species": [{"species": "Hf(NEtMe)4", "name": "tetrakis(ethylmethylamido)hafnium (TEMAH)", "formula": "C12H32HfN4", "spin": "singlet", "starts_relaxed": {"by the learned potential": 84, "by DFT, until clearly higher": 2}, "in_PBE0-D3(BJ)": {"bonds_to_the_centre": [{"ligand": "NEtMe", "count": 3, "distances_Å": {"Hf–N": 2.048}, "bond_order": 0.94, "relaxed_force_constant_N_per_m": 288, "ligand's_intrinsic_charge_e": -0.34}, {"ligand": "NEtMe", "count": 1, "distances_Å": {"Hf–N": 2.036}, "bond_order": 0.96, "relaxed_force_constant_N_per_m": 293, "ligand's_intrinsic_charge_e": -0.33}], "angles_degrees": {"N–Hf–N": [107, 108, 109, 110, 114]}, "centre's_charge_e": {"intrinsic": 1.36, "Bader": 2.45}, "dipole_moment_D": 0.15, "highest_filled_level_eV": -5.69, "orbital_gap_eV": 5.45, "zero_point_energy_kJ_per_mol": 1152.6, "entropy_at_298_K_J_per_mol_K": 720, "strongest_harmonic_infrared_bands_[cm⁻¹,km/mol]": [[1069, 111], [1181, 118], [2941, 194], [2952, 159], [2961, 570]], "atoms_Å": "Hf 0.000 0.000 0.000; C 0.936 -0.985 -2.979; C 0.595 0.491 -3.031; N 0.204 1.038 -1.754; C -0.120 2.440 -1.871; H 1.747 -1.184 -2.273; H 0.074 -1.584 -2.675; H 1.261 -1.336 -3.959; H -0.208 0.647 -3.771; H 1.464 1.048 -3.420; H -0.424 2.857 -0.909; H 0.737 3.026 -2.235; H -0.948 2.609 -2.575; C -3.308 1.913 1.786; C -2.203 0.905 2.073; N -0.964 1.160 1.375; C -0.288 2.355 1.823; H -3.524 1.955 0.716; H -3.032 2.917 2.111; H -4.225 1.638 2.311; H -2.020 0.881 3.160; H -2.551 -0.096 1.803; H -0.824 3.278 1.563; H 0.707 2.429 1.370; H -0.144 2.356 2.914; C -2.868 -0.695 -1.367; C -2.246 -1.984 -0.866; N -0.989 -1.787 -0.183; C -0.435 -3.050 0.243; H -2.217 -0.190 -2.085; H -3.065 -0.002 -0.545; H -3.820 -0.896 -1.861; H -2.958 -2.492 -0.195; H -2.108 -2.670 -1.720; H 0.524 -2.912 0.745; H -0.263 -3.726 -0.609; H -1.106 -3.575 0.939; C 2.524 -0.011 3.127; C 1.921 -0.920 2.064; N 1.866 -0.354 0.732; C 3.159 -0.130 0.140; H 2.496 -0.496 4.105; H 1.967 0.924 3.191; H 3.566 0.227 2.907; H 0.900 -1.179 2.379; H 2.476 -1.872 2.046; H 3.752 -1.057 0.100; H 3.757 0.612 0.684; H 3.047 0.239 -0.881"}}, {"species": "HF", "name": "hydrogen fluoride", "formula": "HF", "smiles": "F", "spin": "singlet"}, {"species": "HfF(NEtMe)3", "name": "tris(ethylmethylamido)fluorohafnium", "formula": "C9H24FHfN3", "spin": "singlet", "starts_relaxed": {"by the learned potential": 52, "by DFT, until clearly higher": 2}, "in_PBE0-D3(BJ)": {"bonds_to_the_centre": [{"ligand": "F", "count": 1, "distances_Å": {"Hf–F": 1.938}, "bond_order": 0.73, "relaxed_force_constant_N_per_m": 331, "ligand's_intrinsic_charge_e": -0.54}, {"ligand": "NEtMe", "count": 3, "distances_Å": {"Hf–N": 2.034}, "bond_order": 0.99, "relaxed_force_constant_N_per_m": 305, "ligand's_intrinsic_charge_e": -0.31}], "angles_degrees": {"F–Hf–N": [113], "N–Hf–N": [106]}, "centre's_charge_e": {"intrinsic": 1.47, "Bader": 2.52}, "dipole_moment_D": 1.45, "highest_filled_level_eV": -6.02, "orbital_gap_eV": 5.77, "zero_point_energy_kJ_per_mol": 870.9, "entropy_at_298_K_J_per_mol_K": 616, "strongest_harmonic_infrared_bands_[cm⁻¹,km/mol]": [[1068, 181], [1186, 178], [1258, 252], [2955, 220], [2970, 653]], "atoms_Å": "Hf 0.000 0.000 0.000; F 1.775 0.779 -0.032; C 1.612 -1.824 2.021; C 0.288 -1.484 2.678; N -0.551 -0.649 1.847; C -1.798 -0.337 2.502; H 1.464 -2.353 1.074; H 2.204 -2.477 2.664; H 2.207 -0.928 1.827; H 0.479 -0.987 3.642; H -0.246 -2.416 2.921; H -2.368 -1.248 2.737; H -1.637 0.194 3.452; H -2.423 0.292 1.867; C -0.515 2.962 0.981; C -1.575 2.639 -0.055; N -1.451 1.300 -0.584; C -2.468 1.027 -1.572; H 0.490 2.917 0.554; H -0.658 3.968 1.376; H -0.562 2.271 1.829; H -2.573 2.766 0.396; H -1.521 3.376 -0.872; H -3.477 1.120 -1.146; H -2.410 1.726 -2.419; H -2.364 0.014 -1.964; C 0.846 -0.282 -3.037; C 0.253 -1.610 -2.608; N -0.180 -1.611 -1.228; C -0.731 -2.889 -0.848; H 0.124 0.533 -2.923; H 1.135 -0.312 -4.088; H 1.740 -0.035 -2.458; H -0.601 -1.853 -3.261; H 0.993 -2.408 -2.772; H -1.602 -3.152 -1.466; H -1.055 -2.877 0.194; H 0.003 -3.700 -0.966"}}, {"species": "HNEtMe", "name": "ethylmethylamine", "formula": "C3H9N", "smiles": "CCNC", "spin": "singlet"}], "run_times": ["search over shapes, conformers and spins, with the learned potential OrbMol-v2, 4 runs (2 to 49 atoms): 10 to 812 s each on 4 vCPUs (AMD EPYC, Intel Xeon).", "PBE0-D3(BJ) relaxations and vibrations, in the DFT code (49 atoms): 714 s on 32 vCPUs (AMD EPYC).", "single points in four functionals, with PBE0's charges and bond orders, in the DFT code, 2 runs (49 to 51 atoms): 196 to 692 s each on 32 vCPUs (AMD EPYC, Intel Xeon).", "PBE0-D3(BJ) relaxations and vibrations, in the DFT code, 2 runs (2 to 13 atoms): 4 to 25 s each on 4 vCPUs (AMD EPYC).", "single points in four functionals, with PBE0's charges and bond orders, in the DFT code, 2 runs (2 to 13 atoms): 9 to 39 s each on 4 vCPUs (AMD EPYC).", "PBE0-D3(BJ) relaxations and vibrations, in the DFT code (38 atoms): 542 s on 16 vCPUs (AMD EPYC).", "single points in four functionals, with PBE0's charges and bond orders, in the DFT code (38 atoms): 214 s on 16 vCPUs (AMD EPYC).", "PBE0 single points without and with spin–orbit coupling, in the DFT code, 3 runs (38 to 51 atoms): 17 to 62 s each on 16 vCPUs (AMD EPYC).", "PBE0 single points without and with spin–orbit coupling, in the DFT code, 2 runs (2 to 13 atoms): 3 to 6 s each on 4 vCPUs (AMD EPYC).", "search for the saddle point, with the learned potential OrbMol-v2, 2 runs (51 atoms): 3,507 to 10,022 s each on 4 vCPUs (AMD EPYC).", "PBE0-D3(BJ) saddle search and vibrations, in the DFT code (51 atoms): 502 s on 32 vCPUs (AMD EPYC)."]}